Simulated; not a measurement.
{"formula": "Sc2PtP", "space_group": "Amm2", "property": "relaxed structure and formation energy", "method": {"name": "r²SCAN", "program": "our DFT code", "known_error": "On compounds other than oxides and halides in our tests, it missed measured formation enthalpies by 0.06 eV per atom and volumes by 1.6% on average. Its competing phases and elements may have used any of our builds. Put on one zero, their energies agreed within 0.13 meV per atom in nine of ten, but about one magnetic run in fifty ended in another state."}, "notes": ["A learned potential took the relaxation's first steps, and DFT finished it. No distortion of lower symmetry was looked for, except any that an order of spins or orbitals brings, so the crystal may be unstable against one.", "The values with spin–orbit coupling rest on a further run, with no atom moved. All the others leave it out. In our tests on six compounds, our DFT code and VASP differed by 0.01 eV per atom on average in the coupling's effect on the formation energy.", "The hull is built from a list of measured and predicted phases of these elements, in the same method. Most of those were relaxed by a learned potential and then loosely by DFT, which in a few left the potential's cell as it was.", "In our tests the cohesive energies of 22 transition metals missed by 0.4 eV per atom on average, and a compound carries its elements' errors in proportion.", "The states at the Fermi level are averaged over about 0.1 eV.", "A label such as Sc1 counts that element's sites, in the structure's order.", "The formation energy is relative to hcp Sc (ferromagnetic in r²SCAN, unlike the real metal; the moments lower that metal by about 40 meV per Sc atom), fcc Pt and black P (measured enthalpies usually start from red P or else from white P, which lies higher).", "Our list of phases has no other structure of this formula, so none was compared."], "structure": {"cell": {"a": 3.929, "b": 3.694, "c": 9.977}, "sites": [["Sc", "2a", 0, 0, 0], ["Sc", "2b", 0.5, 0, 0.2835], ["Pt", "2a", 0, 0, 0.7285], ["P", "2b", 0.5, 0, 0.556]], "relaxed_in": "r²SCAN", "before_relaxation": {"source": "a calculated one from the Alexandria database", "space_group": "Amm2", "cell": {"a": 3.958, "b": 3.679, "c": 10.004}, "sites": [["Sc", "2a", 0, 0, 0], ["Sc", "2b", 0.5, 0, 0.2841], ["Pt", "2a", 0, 0, 0.7277], ["P", "2b", 0.5, 0, 0.5555]]}}, "values": {"formation_energy_eV_per_atom": -1.421, "energy_above_hull_meV_per_atom": 85, "cohesive_energy_eV_per_atom": 5.7, "band_gap_eV": 0.0, "states_at_fermi_level_per_eV_per_atom": 0.35, "unenhanced_sommerfeld_coefficient_mJ_per_K2_per_mol_of_atoms": 0.83, "density_g_per_cm3": 7.25, "volume_Å3_per_atom": 18.1, "magnetic_order": "none", "formation_energy_with_spin_orbit_eV_per_atom": -1.41, "band_gap_with_spin_orbit_eV": 0.0, "states_at_fermi_level_with_spin_orbit_per_eV_per_atom": 0.35, "dimensions_of_bonding": 3, "is_polar": true, "nearest_neighbours_Å": {"Pt–P": 2.61, "Sc–Pt": 2.71, "Sc–P": 2.72}, "neighbours": {"Sc1": "3 Pt (1 at 2.71 and 2 at 2.93 Å), 4 P at 2.75 Å and 8 Sc (2 at 3.44, 4 at 3.46 and 2 at 3.69 Å)", "Sc2": "3 P (1 at 2.72 and 2 at 2.93 Å), 4 Pt at 2.75 Å and 8 Sc (2 at 3.44, 4 at 3.46 and 2 at 3.69 Å)", "Pt": "2 P at 2.61 Å and 7 Sc (1 at 2.71, 4 at 2.75 and 2 at 2.93 Å)", "P": "2 Pt at 2.61 Å and 7 Sc (1 at 2.72, 4 at 2.75 and 2 at 2.93 Å)"}, "shortest_distances_of_other_pairs_Å": {"Pt–Pt": 3.69}, "lowest_mixture_of_other_formulas": [{"formula": "ScP", "space_group": "Fm-3m", "share_of_atoms": 0.5, "formation_energy_eV_per_atom": -1.693, "structure_is_from": "the Materials Project"}, {"formula": "ScPt", "space_group": "Cmcm", "share_of_atoms": 0.5, "formation_energy_eV_per_atom": -1.32, "structure_is_from": "OQMD"}], "energy_above_that_mixture_meV_per_atom": 85}, "notes_on_the_results": {"notes": ["Through its 4 P, Sc1 shares edges with 6 Sc, and corners with 12 Sc (Sc–P–Sc 78 to 157°). Through its 3 P, Sc2 shares edges with 2 Sc, and corners with 14 Sc (Sc–P–Sc 78 to 141°). That count leaves out Pt.", "The ScPt in the mixture lies 15 meV per atom below a measured form, which is in space group Pm-3m (COD 1523662).", "No lower state came from starting with parallel spins."]}, "run_times": {"relaxation_and_ground_state": ["The learned potential PET-MAD, first guess at the structure, which DFT may not use (4 atoms): 8 s on 4 vCPUs (AMD EPYC).", "Our DFT code, r²SCAN single point, 4 runs (4 atoms): from 5 s (480 k-points, light settings) to 14 s (480 k-points, spin-polarised, light settings) on 4 vCPUs (AMD EPYC), summing to 39 s.", "Our DFT code, r²SCAN relaxation (4 atoms, 560 k-points, 5 steps): 16 s on 4 vCPUs (AMD EPYC).", "Our DFT code, r²SCAN relaxation (4 atoms, 2,880 k-points, 5 steps): 18 s on 16 vCPUs (AMD EPYC).", "Our DFT code, r²SCAN single point with band energies (4 atoms, 576 k-points, bands at 481 k-points): 24 s on 4 vCPUs (AMD EPYC).", "Our DFT code, r²SCAN single point with density of states (4 atoms, 1,944 k-points): 30 s on 4 vCPUs (AMD EPYC).", "Our DFT code, r²SCAN+SOC single point with density of states (4 atoms, 1,944 k-points): 27 s on 16 vCPUs (AMD EPYC).", "Together these used 20 vCPU-minutes."]}}